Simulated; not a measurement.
{"defect": "Si in place of Hf", "place": "4.5 Å into the amorphous HfO₂ from interface 3, the second interface of SiO₂ with HfO₂", "stack": "HfO₂/SiO₂ on Si(001)", "series": ["Si on the Hf site of amorphous HfO₂ in a stack of HfO₂/SiO₂ on Si(001), by its depth at interface 3, the second interface of SiO₂ with HfO₂"], "model": "The clean cell has 289 atoms and is 10.9 × 10.9 Å in the plane. It repeats 16 Å of Si, 6 Å of amorphous SiO₂, 10 Å of amorphous HfO₂ and 6 Å of amorphous SiO₂, with no vacuum. The cell is a periodic stack of 16 Å of Si(001), at its own r²SCAN lattice in the plane, and 10 Å of amorphous HfO₂, of about 9.5 g/cm³, with 6 Å of amorphous SiO₂ between them on each side. The channel's two faces have 24 Si–O and 4 Si–H bonds, and 2 Si–Si between their own atoms. The film has just enough oxygen to close every shell. The learned potentials NEP89 and PET-MAD melted the film and cooled it over about 160 ps, with restraints that kept the faces' chosen bonds, the layers and a small dipole, and kept it from crystallising. It was chosen from several such quenches for a clean gap and a weak field in the channel, in r²SCAN. r²SCAN made and undid 24 defects in it, to let it settle, and relaxed its atoms and its period. A real interface has many local structures, and this is only one model.", "method": "Plane-wave PAW DFT in our DFT code, with waves that fade out about a cutoff of 510 eV and end at 561, the one k-point (¼, ¼, ¼) and 0.01 eV of Gaussian smearing. The meta-GGA r²SCAN and the screened hybrid HSE06 each relaxed all the atoms, at a fixed lattice. The learned potential PET-MAD, which knows no charge, relaxed 86 starts near this site and proposed 24 forms. Rough neutral single points, and then the relaxed states' orbitals, suggested which charges could be stable with the Fermi level between about -1.6 and 2.3 eV on HSE06's scale below. No charge past ±4 was tried, nor past ±2 in a cell that differs from the clean one only by an O atom or an added H. r²SCAN relaxed the likeliest forms, and some that were built by rule, with the charge 0, −1 or −2. In each charge that it held, it also relaxed any new form among the lowest two that another learned potential found from those forms and 32 or more distortions. That search had two rounds, whose starts and forms are counted together, repeats included. The second had more and other distortions, and handed up to twice as many forms to r²SCAN. HSE06 relaxed the lowest of them and further starts, with the charge 0 or −1. Each charge's lowest state was then solved again, in every functional, with a free spin and a search for lower electronic states. A charge counts only if it stays at the defect. Its periodic images are removed by this study's own solution of Komsa and Pasquarello's model, with a Gaussian charge and a fitted dipole between layers of calculated permittivity, lined up at the far atoms. As a check, HSE06 relaxed each state again in a cell of twice the area, without that search. A layer's band edges are calculated apart, in the same functional on a k-mesh, and lined up by the potential at its inner atoms. They are the bulk material's, and lack a thin layer's confinement, though a monolayer's are those of the lone sheet. A crystal's have r²SCAN's shift from spin–orbit coupling, which nothing else has, and a glass's lie in the tails of its bands. No energy has vibrations or temperature.", "known_errors": "Against 10 measured levels of dangling bonds at Si and SiC under SiO₂, HSE06 was 0.58 eV off on average (28% of the gap). That failed our check, as it did no better between like cases than predicting no change. On Si its +1/0 levels were on average 0.31 eV too low (28%), and its 0/−1 levels 0.13 eV too high (12%). On SiC those of a C adatom over a second-layer C, which may not be the measured centre, were 2.01 eV too high (62%). Against 46 measured levels of main-group defects in bulk crystals, placed in the middle of such stacks' channels, HSE06 gave a value for 43, and was 0.13 eV off on average (7% of the gap). That missed our marks, but beat predicting no change between like cases. Against 24 measured levels of transition metals placed likewise, HSE06 was 0.18 eV off on average (13% of the gap). That passed our check. Against 9 measured levels in insulators, which are less surely assigned, HSE06 gave a value for 7, and was 0.54 eV off on average (8% of the insulator's calculated gap), mostly too low. That missed our marks, but beat predicting no change between like cases. Against 36 measured valence offsets at insulators, HSE06 was 0.73 eV off on average (36% of their size), mostly too low. That missed our marks, but beat predicting no change between like cases. HSE06's isotropic hyperfine couplings were a median of 22% from 9 measured ones. That missed our marks, but beat predicting no change between like cases. This stack's HSE06 barrier for holes from Si into amorphous SiO₂, as a mean over its interfaces, is 0.61 eV (14%) under the median of 4 laboratories' measurements. This stack's HSE06 barrier for holes from amorphous HfO₂ into amorphous SiO₂, as a mean over its interfaces, is 0.54 eV (53%) under the median of 2 laboratories' measurements. This stack's HSE06 barrier for electrons from the valence edge of Si into amorphous SiO₂, as a mean over its interfaces, is 0.63 eV (15%) under the median of 2 laboratories' measurements. A 4×4 k-mesh moved r²SCAN's formation energies of seven defects by up to 0.03 eV (about 1%) in a stack on Si that is 12 Å wide, and a Si vacancy's by 0.18 eV (about 5%) in one of 11 Å. The search for forms had one round unless the method says two, and it can miss a lower one, above all in a glass. After one round, a harder search put some charge over 0.1 eV lower in r²SCAN in 18 of 70 random defects, by 0.55 eV on average (19% of those formation energies) and up to 1.3. After two, a third round did so in 8 of 50 others, by 0.47 eV on average (23% of those formation energies) and up to 1.0. A state with fewer than two unpaired electrons had our DFT code's light search for lower electronic states, and its standard one lowered none of 180 such states. In 139 defects, VASP's r²SCAN levels on the same structures differed by 0.02 eV on average (0.8% of the first layer's HSE06 gap).", "notes": ["In HSE06 these atoms have left their sites in the clean stack, by up to 1.6 Å: in charge 0, O273. The energies and levels of such a charge include that rearrangement.", "In charge 0 the atoms ended in different forms in HSE06 and r²SCAN, so part of their difference is one of structure.", "In HSE06's charge 0 the stack has rebonded well beyond the defect, and an atom over 5 Å away has moved by over 1 Å. Its energy and levels include that rearrangement.", "In HSE06's charge 0 the atoms that have moved or rebonded reach nearly or right across the cell, so that form may need its own periodic images. ", "None of the other charges that were tried gave HSE06 a deep level in that range. This cell can't show a shallow level.", "The defect may have further levels in its own layer's wider gap, since a charge whose orbital lies in the bands of Si can't be kept on it here."], "conventions": "Edges, levels and orbitals count from each functional's own valence edge of Si, where that layer comes nearest to the defect. A formation energy has the Fermi level there, and exchanges atoms with Si and hcp Hf. A solid element has its r²SCAN structure, a dense k-mesh, and no spin unless it's Cr, Mn, Fe, Co or Ni. A hybrid's energy for a metal is a doubtful zero, as the program often warned there of an unstable state, and its search lowered Co and Ni by 0.1 to 0.3 eV an atom. Atoms keep their numbers in the clean stack. The near atoms' places count from the defect's centre, with z across the layers. Each is at its periodic image nearest that, so a bond may cross the cell's edge. An IAO charge is an atom's charge in our DFT code's intrinsic atomic orbitals.", "the_site_in_the_clean_stack_in_HSE06": {"atoms": [{"atom": "Hf168", "bonds_angstrom": ["O 2.071", "O 2.078", "O 2.103", "O 2.122", "O 2.183", "O 2.242", "O 2.356"], "iao_charge": 1.56}]}, "band_edges_eV": {"HSE06": {"Si": {"valence": 0.0, "conduction": 1.13}, "amorphous HfO₂": {"valence": -3.23, "conduction": 2.33}, "amorphous SiO₂": {"valence": -3.86, "conduction": 3.62}}, "HISS": {"Si": {"valence": 0.0, "conduction": 1.41}, "amorphous HfO₂": {"valence": -3.65, "conduction": 2.71}, "amorphous SiO₂": {"valence": -4.38, "conduction": 4.17}}, "TASK": {"Si": {"valence": 0.0, "conduction": 1.0}, "amorphous HfO₂": {"valence": -2.97, "conduction": 2.35}, "amorphous SiO₂": {"valence": -3.63, "conduction": 4.87}}, "r²SCAN": {"Si": {"valence": 0.0, "conduction": 0.76}, "amorphous HfO₂": {"valence": -2.71, "conduction": 1.73}, "amorphous SiO₂": {"valence": -3.27, "conduction": 3.09}}, "G₀W₀ from HSE06, in the bulk crystal, on HSE06's scale, with no like correction to the defect's levels": {"known_error": "G₀W₀'s edges aren't shown to be better than the hybrids'. It has no vertex terms or vibrations, its gap of Si is 1.41 eV, or 26% over the 1.12 measured at room temperature, and a start from r²SCAN made seven crystals' gaps 6 to 15% narrower.", "Si": {"valence": -0.55, "conduction": 0.86}}}, "lowest held charges as the Fermi level rises through the gap of Si": {"HSE06": ["0"], "HISS": ["0"], "TASK": ["0"], "r²SCAN": ["0"]}, "charge_states": [{"charge": "0", "formation_energy_eV": {"HSE06": 3.07, "HISS": 3.32, "r²SCAN": 3.76}, "in_HSE06": {"net_spin_moment_mu_B": 0, "atoms": [{"atom": "Si290", "bonds_angstrom": {"O165": 1.589, "O247": 1.64, "O142": 1.657, "O229": 1.68}, "bond_angles_degrees": [97.5, 100.6, 106.5, 109.8, 116.1, 122.3], "iao_charge": 1.71}, {"atom": "Hf148", "bonds_angstrom": {"O279": 1.902, "O137": 2.095, "O188": 2.096, "O146": 2.127, "O172": 2.147, "O159": 2.187}, "iao_charge": 1.56, "iao_charge_in_the_clean_stack": 1.58}, {"atom": "O165", "bonds_angstrom": {"Si290": 1.589, "Hf136": 2.035}, "bond_angles_degrees": [146.1], "iao_charge": -0.87, "iao_charge_in_the_clean_stack": -0.81}, {"atom": "O173", "bonds_angstrom": {"Si135": 1.615, "Hf140": 1.973}, "bond_angles_degrees": [118.4], "iao_charge": -0.85, "iao_charge_in_the_clean_stack": -0.85}, {"atom": "Hf208", "bonds_angstrom": {"O200": 1.968, "O286": 2.095, "O128": 2.098, "O277": 2.13, "O125": 2.169, "O256": 2.173}, "iao_charge": 1.55, "iao_charge_in_the_clean_stack": 1.54}, {"atom": "Hf174", "bonds_angstrom": {"O172": 2.04, "O193": 2.05, "O125": 2.057, "O270": 2.069, "O273": 2.219, "O263": 2.245}, "iao_charge": 1.59, "iao_charge_in_the_clean_stack": 1.59}, {"atom": "O279", "bonds_angstrom": {"Hf148": 1.902, "Hf274": 1.929}, "bond_angles_degrees": [148.8], "iao_charge": -0.68, "iao_charge_in_the_clean_stack": -0.81}, {"atom": "Hf176", "bonds_angstrom": {"O234": 2.008, "O124": 2.014, "O238": 2.044, "O128": 2.084, "O284": 2.15, "O212": 2.173}, "iao_charge": 1.5, "iao_charge_in_the_clean_stack": 1.55}], "new_bonds_angstrom": {"O121–Hf239": 2.6, "O124–Hf150": 2.79, "O142–Si290": 1.66, "O165–Si290": 1.59, "Hf174–O273": 2.22, "O229–Si290": 1.68, "O247–Si290": 1.64}, "broken_bonds_angstrom": {"Hf148–O165": 3.33, "O173–Hf208": 3.86, "Hf174–O279": 3.46, "Hf176–O200": 3.75, "O200–Hf255": 3.03, "Hf208–O273": 2.83, "Hf239–O273": 4.29, "O279–Hf283": 3.64}, "largest_move_of_a_host_atom_angstrom": {"within 5 Å": 1.41, "beyond": 1.59}, "included_correction_for_periodic_images_eV": 0.0, "near_atoms_angstrom": {"Si290": [0.0, 0.0, 0.0], "O165": [-1.43, -0.18, 0.67], "O247": [1.09, 0.89, 0.84], "O142": [-0.12, 0.99, -1.32], "O229": [0.85, -1.29, -0.66], "O146": [0.39, -1.88, 1.85], "O196": [-1.45, -1.18, -2.06], "Hf123": [1.42, 2.54, -0.91], "Hf144": [0.52, -1.47, -2.7], "O218": [2.94, 1.01, -1.1], "Hf255": [-1.89, 0.71, -2.67], "Hf122": [1.95, -2.62, 0.74], "Hf150": [3.1, 0.75, 1.08], "Hf136": [-3.32, 0.56, 0.84], "O279": [-2.11, -2.79, 0.13], "O238": [-3.28, 1.0, -1.26], "O288": [-2.55, 2.32, 1.21], "O193": [-0.31, 3.71, -0.18], "Hf148": [-1.15, -3.34, 1.68], "O263": [-0.34, -3.44, -2.22], "O172": [0.43, -4.09, 0.44], "Hf274": [-2.38, -2.91, -1.77], "O277": [-0.99, 2.44, -3.3], "O159": [-1.09, -2.51, 3.7], "O270": [1.75, 4.66, -1.24], "O188": [-3.09, -3.54, 2.44], "O128": [-3.54, 3.57, -1.92], "Hf174": [-0.11, -5.35, -1.07], "O124": [-5.25, 1.69, 0.42], "Hf176": [-4.97, 2.11, -1.53], "O273": [-2.3, -5.04, -1.33], "O234": [5.24, 0.36, -2.25], "O137": [-1.62, -5.38, 1.73], "O125": [-0.44, 5.02, -3.04], "Hf208": [-2.32, 4.09, -3.55], "O200": [-3.03, 2.65, -4.69], "O284": [4.68, 2.7, -3.18], "O212": [5.09, 3.95, -0.73], "O286": [-1.52, 4.98, -5.27], "Si135": [-3.75, 2.45, -6.16], "Hf140": [-0.98, 3.71, -6.68], "O256": [-4.11, 5.17, -4.14], "O173": [-2.76, 3.11, -7.26]}}, "higher_forms_without_the_electronic_search": {"r²SCAN": [{"eV_higher": 0.34, "net_spin_moment_mu_B": 0, "new_bonds_angstrom": {"O142–Si290": 1.66, "O165–Si290": 1.63, "O247–Si290": 1.64, "O288–Si290": 1.7}}, {"eV_higher": 0.49, "net_spin_moment_mu_B": 0, "new_bonds_angstrom": {"O137–Hf174": 2.44, "O142–Si290": 1.69, "O165–Si290": 1.77, "O229–Si290": 1.81, "O247–Si290": 1.7, "O288–Si290": 1.89}, "broken_bonds_angstrom": {"O137–Hf148": 3.0}}, {"eV_higher": 0.59, "net_spin_moment_mu_B": 0, "new_bonds_angstrom": {"O142–Hf144": 2.7, "O142–Hf230": 2.6, "O146–Si290": 1.69, "O165–Si290": 1.62, "O229–Si290": 1.67, "O247–Si290": 1.64}}, {"eV_higher": 0.86, "net_spin_moment_mu_B": 0, "new_bonds_angstrom": {"O137–Hf174": 2.38, "O142–Hf144": 2.42, "O142–Hf230": 2.45, "O146–Si290": 1.71, "O165–Si290": 1.83, "Hf204–O247": 2.76, "O229–Si290": 1.74, "O247–Si290": 1.74, "O288–Si290": 1.75}, "broken_bonds_angstrom": {"Hf126–O133": 2.84, "O137–Hf148": 2.85}}]}}], "to_add_to_HSE06's_formation_energies_eV": {"with Hf from amorphous HfO₂ that is in equilibrium with the element O": -10.39, "with Si from amorphous SiO₂ that is in equilibrium with the element O": 8.58}, "charges_tried_and_not_held": {"HSE06": {"−1": "an electron lay in the stack's own empty states, wholly or in part"}, "r²SCAN": {"−1": "an electron lay in the stack's own empty states, wholly or in part", "−2": "an electron lay in the stack's own empty states, wholly or in part"}}, "agreement_of_the_functionals": {"formation_energies_of_one_sign": "1 of 1"}, "run_times": ["r²SCAN relaxation in our DFT code, 13 runs (289 atoms): 156 to 1,158 s each on 16 vCPUs (AMD EPYC, Intel Xeon).", "search of the defect's forms with the learned potential PET-MAD, 2 runs (289 atoms): 434 to 662 s each on 16 vCPUs (AMD EPYC, Intel Xeon).", "r²SCAN single point with a search for lower states in our DFT code, 2 runs (289 atoms): 184 to 239 s each on 32 vCPUs (AMD EPYC).", "r²SCAN rough single points on the proposed forms in our DFT code, 6 runs (289 atoms): 141 to 306 s each on 16 vCPUs (AMD EPYC, Intel Xeon).", "relaxations with a learned potential, and not DFT, 2 runs (289 atoms): 11 to 12 s each on one shared H100.", "HSE06 relaxation in our DFT code, 4 runs (289 atoms): 481 to 4,853 s each on 32 vCPUs (AMD EPYC, AMD EPYC 9755, Intel Xeon).", "HSE06 single point with a search for lower states in our DFT code, 2 runs (289 atoms): 73 to 74 s each on one H100.", "HISS single point with a search for lower states in our DFT code (289 atoms): 93 s on one H100.", "HISS single point with a search for lower states in our DFT code (289 atoms): 100 s on one H200.", "TASK single point with a search for lower states in our DFT code (289 atoms): 20 s on one H100.", "TASK single point with a search for lower states in our DFT code (289 atoms): 215 s on 32 vCPUs (AMD EPYC).", "r²SCAN relaxation in our DFT code (289 atoms): 17 s on one H100.", "HSE06 relaxation in our DFT code (578 atoms): 81 s on one H200.", "HSE06 relaxation in our DFT code (578 atoms): 106 s on one H100."]}